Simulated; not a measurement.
{"formula": "NaLi2InBr6", "space_group": "R3", "property": "spin–orbit splittings at the band edges", "method": {"name": "r²SCAN with spin–orbit coupling", "program": "dft", "known_error": "In our tests on 11 semiconductors with no atom heavier than tellurium, r²SCAN's split-off energies were typically 5% under the measured ones (in Carrier and Wei, arXiv:cond-mat/0403409), while its gaps are usually too narrow, and its spin splittings have had only one test against measurement (Sakano et al., arXiv:1205.3005)."}, "notes": ["The bands, and so the gap, were made self-consistent with spin–orbit coupling, with no atom moved.", "Coordinates of k are in the reciprocal axes of the conventional cell.", "The remaining notes are on the crystal's structure and ground state.", "The gap of a halide in r²SCAN+rVV10 is typically 25 to 35% too narrow, by our tests."], "structure": {"cell": {"a": 6.86, "c": 19.002}, "sites": [["Na", "3a", 0, 0, 0], ["Li", "3a", 0, 0, 0.1916], ["Li", "3a", 0, 0, 0.6973], ["In", "3a", 0, 0, 0.5096], ["Br", "9b", 0.0037, 0.341, 0.7695], ["Br", "9b", 0.0403, 0.6945, 0.2651]], "relaxed_in": "r²SCAN+rVV10", "starting_structure": "a calculated one from the Alexandria database"}, "values": {"r²SCAN_gap_without_the_coupling_eV": 3.24, "r²SCAN_gap_with_the_coupling_eV": 3.12, "valence_top_at": "near k = (0.19, −0.1, 0.02)", "conduction_bottom_at": "Γ", "valence_spin_splitting_meV": 21, "valence_spin_splitting_coefficient_α_eV_Å": 0.08, "conduction_spin_splitting_meV": 0, "conduction_spin_splitting_coefficient_α_eV_Å": "under 0.05"}, "ground_state": {"method": "r²SCAN+rVV10", "program": "dft", "energy_above_hull_meV_per_atom": 20, "magnetic_order": "none"}, "notes_on_the_results": {"notes": ["Without the coupling, neither edge is a threefold level that lies clear of the other bands, so no split-off energy is given.", "Spins at the valence edge: the band's two branches lie 21 meV apart. The edge lies 0.178 Å⁻¹ from Γ, where time reversal makes them meet, and 10 meV higher than the band there. Near Γ they part by 2αk, with a linear coefficient α of 0.08 eV Å across [0 0 1] and under 0.05 along it. The spins mix Rashba's pattern with a radial one. Their component along any one axis makes up at most 49% of their squared length, with each direction of k weighted by its splitting squared. Rashba's pattern makes up 83% of the spins' squared length, with the same weights.", "Spins at the conduction edge: the band's two branches lie within 1 meV of each other. Near Γ they have no splitting that is linear in k, or one with a coefficient under 0.05 eV Å. The fit gives about 0.041, which is too small to be resolved here."]}, "run_times": {"this_property": ["r²SCAN single point, 2 runs (10 atoms): 9 s (50 k-points) and 26 s (196 k-points) on 4 vCPUs (Intel Xeon).", "r²SCAN single point with band energies, 3 runs (10 atoms, 50 k-points): from 12 s (bands at 18 k-points) to 22 s (bands at 41 k-points) on 4 vCPUs (Intel Xeon), summing to 51 s.", "r²SCAN+SOC single point with band energies (10 atoms, 50 k-points, with a search for the band edges over many further k-points): 15 s on 16 vCPUs (AMD EPYC).", "Together these used 9.7 vCPU-minutes."]}}